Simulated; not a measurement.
{"defect": "interstitial Ga", "place": "0.2 Å into the amorphous Al₂O₃ from interface 1, amorphous InGaZn₄O₇ under amorphous Al₂O₃", "stack": "amorphous Al₂O₃ on amorphous InGaZn₄O₇", "series": ["interstitial Ga in a stack of amorphous Al₂O₃ on amorphous InGaZn₄O₇, by its depth at interface 1, amorphous InGaZn₄O₇ under amorphous Al₂O₃"], "model": "The clean cell has 273 atoms and is 11.0 × 11.0 Å in the plane. It repeats 14 Å of amorphous InGaZn₄O₇ and 11 Å of amorphous Al₂O₃, with no vacuum. The periodic stack has 14 Å of amorphous InGaZn₄O₇ and 11 Å of amorphous Al₂O₃, with two abrupt interfaces and no hydrogen. Both glasses were melted and quenched together, with walls to keep their cations from mixing, on the learned potential NEP89, and then annealed on the learned potential PET-MAD, while a restraint kept the layers from polarising along the normal. This one was chosen from 10 that r²SCAN relaxed, by their energies, gaps, built-in fields and odd coordinations. r²SCAN aged it by keeping whichever of 490 local disturbances lowered it, and relaxed its atoms and its period at a fixed area. The disorder of so small a cell leaves a built-in field of about 0.6 V/nm in the amorphous Al₂O₃, in r²SCAN. It is one model of many possible local structures.", "method": "Plane-wave PAW DFT in our DFT code, with waves that fade out about a cutoff of 510 eV and end at 561, the one k-point (¼, ¼, ¼) and 0.01 eV of Gaussian smearing. The meta-GGA r²SCAN and the screened hybrid HSE06 each relaxed all the atoms, at a fixed lattice. The learned potential PET-MAD, which knows no charge, relaxed 175 starts near this site and proposed 32 forms. Rough neutral single points, and then the relaxed states' orbitals, suggested which charges could be stable with the Fermi level between about -0.1 and 4.0 eV on HSE06's scale below. No charge past ±4 was tried, nor past ±2 in a cell that differs from the clean one only by an O atom or an added H. r²SCAN relaxed the likeliest forms, and some that were built by rule, with the charge +3, +2, +1 or 0. In each charge that it held, it also relaxed any new form among the lowest two that another learned potential found from those forms and 32 or more distortions. That search had two rounds, whose starts and forms are counted together, repeats included. The second had more and other distortions, and handed up to twice as many forms to r²SCAN. HSE06 relaxed the lowest of them and further starts, with the charge +3, +2 or +1. Each charge's lowest state was then solved again, in every functional, with a free spin and a search for lower electronic states. A charge counts only if it stays at the defect. Its periodic images are removed by this study's own solution of Komsa and Pasquarello's model, with a Gaussian charge and a fitted dipole between layers of calculated permittivity, lined up at the far atoms. As a check, HSE06 relaxed each state again in a cell of twice the area, without that search. A layer's band edges are calculated apart, in the same functional on a k-mesh, and lined up by the potential at its inner atoms. They are the bulk material's, and lack a thin layer's confinement, though a monolayer's are those of the lone sheet. A crystal's have r²SCAN's shift from spin–orbit coupling, which nothing else has, and a glass's lie in the tails of its bands. No energy has vibrations or temperature.", "known_errors": "Against 10 measured levels of dangling bonds at Si and SiC under SiO₂, HSE06 was 0.58 eV off on average (28% of the gap). That failed our check, as it did no better between like cases than predicting no change. On Si its +1/0 levels were on average 0.31 eV too low (28%), and its 0/−1 levels 0.13 eV too high (12%). On SiC those of a C adatom over a second-layer C, which may not be the measured centre, were 2.01 eV too high (62%). Against 46 measured levels of main-group defects in bulk crystals, placed in the middle of such stacks' channels, HSE06 gave a value for 43, and was 0.13 eV off on average (7% of the gap). That missed our marks, but beat predicting no change between like cases. Against 24 measured levels of transition metals placed likewise, HSE06 was 0.18 eV off on average (13% of the gap). That passed our check. Against 9 measured levels in insulators, which are less surely assigned, HSE06 gave a value for 7, and was 0.54 eV off on average (8% of the insulator's calculated gap), mostly too low. That missed our marks, but beat predicting no change between like cases. Against 36 measured valence offsets at insulators, HSE06 was 0.73 eV off on average (36% of their size), mostly too low. That missed our marks, but beat predicting no change between like cases. HSE06's isotropic hyperfine couplings were a median of 22% from 9 measured ones. That missed our marks, but beat predicting no change between like cases. A 4×4 k-mesh moved r²SCAN's formation energies of seven defects by up to 0.03 eV (about 1%) in a stack on Si that is 12 Å wide, and a Si vacancy's by 0.18 eV (about 5%) in one of 11 Å. The search for forms had one round unless the method says two, and it can miss a lower one, above all in a glass. After one round, a harder search put some charge over 0.1 eV lower in r²SCAN in 18 of 70 random defects, by 0.55 eV on average (19% of those formation energies) and up to 1.3. After two, a third round did so in 8 of 50 others, by 0.47 eV on average (23% of those formation energies) and up to 1.0. A state with fewer than two unpaired electrons had our DFT code's light search for lower electronic states, and its standard one lowered none of 180 such states. In 139 defects, VASP's r²SCAN levels on the same structures differed by 0.02 eV on average (0.8% of the first layer's HSE06 gap).", "notes": ["In HSE06 these atoms have left their sites in the clean stack, by up to 2.5 Å: in charge +3, Zn61. The energies and levels of such a charge include that rearrangement.", "In HSE06's charge +3 the added atom has pushed one of the stack's own over 2 Å away. The place given is the added atom's, and the trap may lie several Å from it.", "A cell of twice the area moves HSE06's energy of charge +3 by +0.20 eV, so the values aren't converged to better than that.", "The defect may have further levels in its own layer's wider gap, since a charge whose orbital lies in the bands of amorphous InGaZn₄O₇ can't be kept on it here.", "In charge +3 it lies 1.0 Å into the amorphous InGaZn₄O₇ from interface 1, amorphous InGaZn₄O₇ under amorphous Al₂O₃.", "In HSE06 the valence band of amorphous Al₂O₃ reaches into the gap of amorphous InGaZn₄O₇, to 0.14 eV, so a level or a Fermi level under that lies in that band.", "At a level outside the gap of amorphous InGaZn₄O₇, one of the two charges would in time give its carrier to those bands. It stays at the defect here, since this thin cell's gap is wider or its own atoms hold it."], "conventions": "Edges, levels and orbitals count from each functional's own valence edge of amorphous InGaZn₄O₇, where that layer comes nearest to the defect. A formation energy has the Fermi level there, and exchanges atoms with α-Ga. A solid element has its r²SCAN structure, a dense k-mesh, and no spin unless it's Cr, Mn, Fe, Co or Ni. A hybrid's energy for a metal is a doubtful zero, as the program often warned there of an unstable state, and its search lowered Co and Ni by 0.1 to 0.3 eV an atom. Atoms keep their numbers in the clean stack. The near atoms' places count from the defect's centre, with z across the layers. Each is at its periodic image nearest that, so a bond may cross the cell's edge. An IAO charge is an atom's charge in our DFT code's intrinsic atomic orbitals. A distortion includes any shift of whole layers against each other, which so small a cell can exaggerate.", "band_edges_eV": {"HSE06": {"amorphous InGaZn₄O₇": {"valence": 0.0, "conduction": 2.47}, "amorphous Al₂O₃": {"valence": 0.14, "conduction": 5.58}}, "HISS": {"amorphous InGaZn₄O₇": {"valence": 0.0, "conduction": 3.4}, "amorphous Al₂O₃": {"valence": 0.05, "conduction": 6.56}}, "TASK": {"amorphous InGaZn₄O₇": {"valence": 0.0, "conduction": 2.25}, "amorphous Al₂O₃": {"valence": 0.01, "conduction": 6.12}}, "r²SCAN": {"amorphous InGaZn₄O₇": {"valence": 0.0, "conduction": 1.32}, "amorphous Al₂O₃": {"valence": 0.09, "conduction": 4.46}}}, "lowest held charges as the Fermi level rises through the gap of amorphous InGaZn₄O₇": {"HSE06": ["+3"], "HISS": ["+3", "+1"], "TASK": ["+3", "+1"], "r²SCAN": ["+3"]}, "charge_transition_levels": [{"charges": "+3/+2", "eV": {"HSE06": 2.99, "HISS": 3.6, "TASK": 2.53, "r²SCAN": 2.13}, "against amorphous InGaZn₄O₇": {"over the conduction edge": ["HSE06", "HISS", "TASK", "r²SCAN"]}, "in_HSE06": {"both_charges_can_be_the_lowest": false, "mass_weighted_distortion_angstrom_root_u": 26.4, "note": "The two charges differ in their bonds, so the distortion and any relaxation energy include that rebonding, which may have a barrier.", "from the edges of amorphous InGaZn₄O₇, eV": {"over_valence": 2.99, "under_conduction": -0.51}, "from the edges of amorphous Al₂O₃, eV": {"over_valence": 2.85, "under_conduction": 2.59}, "at the fixed atoms of charge +2": {"vertical_level_eV": 0.79, "relaxation_energy_eV": 2.2}, "eV in a cell of twice the area": 2.7}}, {"charges": "+3/+1", "eV": {"HSE06": 2.49, "HISS": 3.02, "TASK": 1.96, "r²SCAN": 1.66}, "against amorphous InGaZn₄O₇": {"over the conduction edge": ["HSE06", "r²SCAN"], "in the gap": ["HISS", "TASK"]}, "in_HSE06": {"both_charges_can_be_the_lowest": true, "mass_weighted_distortion_angstrom_root_u": 27.5, "note": "The two charges differ in their bonds, so the distortion and any relaxation energy include that rebonding, which may have a barrier.", "from the edges of amorphous InGaZn₄O₇, eV": {"over_valence": 2.49, "under_conduction": -0.02}, "from the edges of amorphous Al₂O₃, eV": {"over_valence": 2.35, "under_conduction": 3.08}, "eV in a cell of twice the area": 2.32}}, {"charges": "+2/+1", "eV": {"HSE06": 2.0, "HISS": 2.43, "TASK": 1.38, "r²SCAN": 1.19}, "against amorphous InGaZn₄O₇": {"in the gap": ["HSE06", "HISS", "TASK", "r²SCAN"]}, "in_HSE06": {"both_charges_can_be_the_lowest": false, "mass_weighted_distortion_angstrom_root_u": 6.4, "note": "The two charges differ in their bonds, so the distortion and any relaxation energy include that rebonding, which may have a barrier.", "from the edges of amorphous InGaZn₄O₇, eV": {"over_valence": 2.0, "under_conduction": 0.48}, "from the edges of amorphous Al₂O₃, eV": {"over_valence": 1.86, "under_conduction": 3.58}, "at the fixed atoms of charge +1": {"vertical_level_eV": 0.7, "relaxation_energy_eV": 1.3}, "eV in a cell of twice the area": 1.94}}], "U = E(q+1) + E(q−1) − 2E(q), in eV, by q": {"+2": {"HSE06": -0.99, "HISS": -1.16, "TASK": -1.14, "r²SCAN": -0.94}}, "charge_states": [{"charge": "+3", "formation_energy_eV": {"HSE06": -6.55, "HISS": -8.15, "r²SCAN": -4.13}, "in_HSE06": {"net_spin_moment_mu_B": 0, "atoms": [{"atom": "Ga274", "bonds_angstrom": {"O245": 1.822, "O123": 1.868, "O122": 1.872, "O239": 1.938}, "bond_angles_degrees": [90.9, 97.6, 109.7, 111.1, 120.3, 123.4], "iao_charge": 1.05}, {"atom": "Zn23", "bonds_angstrom": {"O138": 1.973, "O81": 1.974, "O111": 2.017, "O74": 2.061}, "bond_angles_degrees": [87.2, 92.5, 97.9, 102.9, 115.2, 157.1], "iao_charge": 1.5, "iao_charge_in_the_clean_stack": 1.51}, {"atom": "O122", "bonds_angstrom": {"Ga274": 1.872, "Zn28": 1.999, "Zn61": 2.159, "In22": 2.292}, "bond_angles_degrees": [85.1, 85.9, 94.3, 111.2, 114.6, 151.7], "iao_charge": -1.06, "iao_charge_in_the_clean_stack": -1.24}, {"atom": "Zn61", "bonds_angstrom": {"O81": 1.879, "O219": 1.992, "O239": 2.056, "O122": 2.159, "Zn62": 2.772}, "iao_charge": 1.49, "iao_charge_in_the_clean_stack": 1.51}, {"atom": "O123", "bonds_angstrom": {"Ga274": 1.868, "Zn52": 1.979, "Zn53": 2.014, "Zn28": 2.073}, "bond_angles_degrees": [92.1, 96.8, 107.2, 109.2, 122.2, 122.8], "iao_charge": -1.16, "iao_charge_in_the_clean_stack": -1.4}, {"atom": "O245", "bonds_angstrom": {"Al163": 1.81, "Ga274": 1.822, "Al146": 1.845}, "bond_angles_degrees": [107.6, 124.7, 125.8], "iao_charge": -0.84, "iao_charge_in_the_clean_stack": -1.02}, {"atom": "Zn62", "bonds_angstrom": {"O142": 1.888, "O114": 1.899, "O258": 1.98, "Zn61": 2.772}, "bond_angles_degrees": [68.3, 78.2, 89.3, 103.7, 126.3, 136.4], "iao_charge": 1.5, "iao_charge_in_the_clean_stack": 1.52}, {"atom": "O81", "bonds_angstrom": {"Ga10": 1.801, "Zn61": 1.879, "Zn23": 1.974}, "bond_angles_degrees": [102.5, 112.5, 126.8], "iao_charge": -1.1, "iao_charge_in_the_clean_stack": -1.11}], "new_bonds_angstrom": {"Zn61–Zn62": 2.77, "Zn61–O81": 1.88, "Zn61–O219": 1.99, "Zn62–O258": 1.98, "O122–Ga274": 1.87, "O123–Ga274": 1.87, "O239–Ga274": 1.94, "O245–Ga274": 1.82}, "broken_bonds_angstrom": {"Zn23–O122": 2.57, "Zn61–O123": 3.4, "Zn61–O245": 4.47, "Zn62–O81": 2.94, "Zn62–O239": 3.29, "Zn64–O219": 3.04}, "largest_move_of_a_host_atom_angstrom": {"within 5 Å": 2.51, "beyond": 0.39}, "included_correction_for_periodic_images_eV": 0.55, "near_atoms_angstrom": {"O245": [-1.22, 1.19, -0.33], "Ga274": [0.36, 1.34, -1.22], "O228": [0.08, -0.66, 1.73], "Al146": [-2.25, -0.34, -0.2], "O123": [0.68, -0.22, -2.21], "O255": [-1.5, -1.95, -0.03], "O239": [1.96, 1.91, -0.29], "Al168": [1.65, -1.56, 1.81], "Zn52": [2.29, -1.07, -1.45], "O215": [1.95, -2.26, 0.09], "Al144": [-1.26, -1.94, 1.9], "Al163": [-1.37, 2.63, 0.76], "Zn34": [0.08, -3.11, -0.18], "O70": [2.5, 0.06, 1.92], "Al149": [-0.72, 0.11, 3.17], "O257": [-1.07, 2.07, 2.36], "Zn53": [-0.8, -1.29, -3.06], "O122": [0.58, 2.39, -2.75], "Zn28": [1.2, 0.87, -3.89], "Zn61": [2.64, 2.55, -2.12], "O219": [3.24, 1.24, -3.49], "In22": [-1.36, 3.3, -3.58], "O114": [3.03, 4.22, 0.37], "O81": [2.8, 4.24, -2.94], "O142": [5.29, 2.36, -1.57], "Zn62": [4.59, 3.84, -0.64], "Zn23": [1.49, 4.12, -4.41], "O111": [-0.32, 3.99, -5.28], "O74": [1.44, -4.82, -4.39], "O138": [2.55, 3.32, -5.88], "Ga10": [4.33, 5.05, -3.43], "O258": [5.46, 5.05, -1.95]}}, "change of HSE06's formation energy in a cell of twice the area, eV": 0.2, "higher_forms_without_the_electronic_search": {"r²SCAN": [{"eV_higher": 0.06, "net_spin_moment_mu_B": 0, "new_bonds_angstrom": {"Zn34–O143": 2.13, "Zn62–O258": 2.24, "O87–Al192": 2.0, "O101–Al186": 1.86, "O104–Al146": 1.91, "O114–Al166": 2.09, "O123–Ga274": 1.95, "Al166–O211": 2.2, "Al179–O230": 1.99, "Al180–O257": 1.89, "Al181–O246": 2.14, "O228–Ga274": 1.94, "O239–Ga274": 1.95, "O245–Ga274": 1.85, "O255–Ga274": 1.97}, "broken_bonds_angstrom": {"Ga9–O104": 3.08, "Zn24–O255": 2.69, "Zn28–O123": 2.8, "Zn34–O222": 2.53, "Zn61–O245": 3.03, "Zn62–O239": 3.65, "O101–Al144": 2.41, "O101–Al149": 2.96, "O114–Al180": 2.51, "Al149–O257": 3.15, "Al181–O230": 3.14}}, {"eV_higher": 0.33, "net_spin_moment_mu_B": 0, "new_bonds_angstrom": {"Ga4–O114": 2.26, "Zn38–O77": 2.05, "O87–Al192": 2.05, "O101–Al186": 1.99, "O104–Al146": 1.81, "O123–Ga274": 1.86, "O228–Ga274": 1.87, "O245–Ga274": 1.79, "O255–Ga274": 1.89}, "broken_bonds_angstrom": {"Ga3–O77": 2.6, "Ga9–O104": 2.93, "Zn24–O255": 2.5, "Zn28–O123": 2.65, "Zn38–O269": 3.08, "Zn61–O123": 2.45, "O101–Al149": 2.83, "Al146–O245": 3.12}}]}}, {"charge": "+2", "formation_energy_eV": {"HSE06": -3.56, "HISS": -4.55, "r²SCAN": -2.0}, "in_HSE06": {"net_spin_moment_mu_B": 1, "atoms": [{"atom": "Ga274", "bonds_angstrom": {"O245": 1.853, "O255": 1.941, "O228": 1.994, "O123": 2.052, "Zn61": 2.668}, "iao_charge": 0.6}, {"atom": "Ga9", "bonds_angstrom": {"O247": 1.79, "O258": 1.797, "O77": 1.852, "O237": 1.881}, "bond_angles_degrees": [95.5, 100.1, 109.5, 113.7, 119.0, 119.6], "iao_charge": 1.07, "iao_charge_in_the_clean_stack": 1.06}, {"atom": "O104", "bonds_angstrom": {"Al186": 1.841, "Zn38": 1.94, "Al146": 1.959, "Zn24": 2.067}, "bond_angles_degrees": [93.5, 97.2, 98.5, 104.6, 105.3, 148.1], "iao_charge": -1.06, "iao_charge_in_the_clean_stack": -1.06}, {"atom": "Zn24", "bonds_angstrom": {"O203": 1.904, "O247": 1.961, "O104": 2.067, "O273": 2.09, "O237": 2.26}, "iao_charge": 1.56, "iao_charge_in_the_clean_stack": 1.56}, {"atom": "O255", "bonds_angstrom": {"Al146": 1.905, "Ga274": 1.941, "Al144": 2.007, "Zn34": 2.017}, "bond_angles_degrees": [86.2, 91.1, 99.6, 101.1, 104.6, 161.4], "iao_charge": -0.95, "iao_charge_in_the_clean_stack": -1.07}, {"atom": "Zn61", "bonds_angstrom": {"O122": 1.841, "O239": 1.895, "Ga274": 2.668}, "bond_angles_degrees": [93.6, 117.9, 146.8], "iao_charge": 1.46, "iao_charge_in_the_clean_stack": 1.51}, {"atom": "O123", "bonds_angstrom": {"Zn53": 2.005, "Zn52": 2.015, "Ga274": 2.052, "Zn28": 2.127}, "bond_angles_degrees": [88.5, 95.6, 102.9, 107.1, 125.4, 142.0], "iao_charge": -1.18, "iao_charge_in_the_clean_stack": -1.4}, {"atom": "O245", "bonds_angstrom": {"Al163": 1.779, "Ga274": 1.853, "Al146": 1.988}, "bond_angles_degrees": [91.2, 115.7, 136.7], "iao_charge": -0.85, "iao_charge_in_the_clean_stack": -1.02}], "new_bonds_angstrom": {"Zn61–Ga274": 2.67, "Zn62–O258": 2.28, "O87–Al192": 1.99, "O101–Al186": 1.89, "O104–Al146": 1.96, "O123–Ga274": 2.05, "Al179–O230": 2.0, "O228–Ga274": 1.99, "O245–Ga274": 1.85, "O255–Ga274": 1.94}, "broken_bonds_angstrom": {"Ga9–O104": 3.09, "Zn24–O255": 2.64, "Zn61–O123": 2.51, "Zn61–O245": 3.04, "O101–Al149": 2.77, "Al181–O230": 3.03}, "largest_move_of_a_host_atom_angstrom": {"within 5 Å": 0.86, "beyond": 0.86}, "hirshfeld_spins": {"Ga274": 0.3, "O123": 0.13, "Zn61": 0.11, "O228": 0.07}, "hyperfine_couplings_MHz": [{"atom": "Ga274", "isotope": "Ga-69", "isotropic": 2593.8, "principal_values": [2530.3, 2537.5, 2713.5]}, {"atom": "O123", "isotope": "O-17", "isotropic": -206.7, "principal_values": [-245.6, -188.2, -186.3]}, {"atom": "Zn61", "isotope": "Zn-67", "isotropic": 90.2, "principal_values": [82.6, 86.8, 101.1]}, {"atom": "O228", "isotope": "O-17", "isotropic": -67.3, "principal_values": [-89.5, -56.4, -56.1]}], "localised_orbitals": [{"eV": 1.3, "spin": "up", "filling": 1.0, "share_on_the_near_atoms": 0.82, "largest_shares": {"Ga274": 0.29, "O123": 0.13, "Zn61": 0.1, "O228": 0.07}}], "included_correction_for_periodic_images_eV": 0.32, "near_atoms_angstrom": {"Ga274": [-0.03, -0.1, -0.2], "O228": [0.17, -0.54, 1.73], "O245": [-1.54, 0.98, -0.23], "O255": [-1.16, -1.67, -0.05], "O123": [0.57, -0.33, -2.15], "Zn61": [1.07, 2.01, -1.4], "Al146": [-2.73, -0.61, -0.22], "Zn52": [2.29, -1.12, -1.47], "Al144": [-1.09, -1.93, 1.94], "Al163": [-1.41, 2.51, 0.68], "Al168": [1.8, -1.59, 1.81], "O215": [2.03, -2.36, 0.12], "Zn34": [0.12, -3.22, -0.16], "O257": [-1.06, 1.99, 2.32], "O239": [2.43, 2.2, -0.09], "O70": [2.64, 0.05, 1.95], "Al149": [-0.63, 0.25, 3.26], "Zn53": [-0.87, -1.34, -3.1], "O122": [0.52, 2.42, -3.11], "Zn28": [1.2, 0.78, -3.85], "O273": [-2.36, -3.15, 1.87], "O104": [-3.94, -2.12, 0.05], "Zn24": [-2.74, -3.79, -0.09], "Al186": [-3.92, -2.11, 1.89], "O203": [-1.08, -4.73, -0.04], "Zn38": [5.4, -1.24, -0.44], "O237": [-3.58, -3.86, -2.18], "O77": [4.33, -3.71, -1.26], "O247": [-4.22, -5.04, 0.18], "Ga9": [-5.07, -4.64, -1.34], "O258": [5.37, 4.84, -2.13]}}, "change of HSE06's formation energy in a cell of twice the area, eV": -0.09, "higher_forms_without_the_electronic_search": {"r²SCAN": [{"eV_higher": 0.1, "net_spin_moment_mu_B": 1, "new_bonds_angstrom": {"Zn38–O77": 2.15, "Zn61–Ga274": 2.69, "Zn62–O258": 2.27, "O87–Al192": 2.04, "O101–Al186": 1.98, "O104–Al146": 1.98, "O123–Ga274": 2.03, "O228–Ga274": 1.97, "O245–Ga274": 1.84, "O255–Ga274": 1.98}, "broken_bonds_angstrom": {"Ga3–O77": 2.51, "Ga9–O104": 3.03, "Zn24–O255": 2.51, "Zn38–O269": 2.78, "Zn61–O123": 2.53, "Zn61–O245": 3.03, "O101–Al149": 2.79}}]}}, {"charge": "+1", "formation_energy_eV": {"HSE06": -1.56, "HISS": -2.12, "r²SCAN": -0.81}, "in_HSE06": {"net_spin_moment_mu_B": 0, "atoms": [{"atom": "Ga274", "bonds_angstrom": {"O245": 1.894, "O228": 1.938, "O255": 1.996, "Zn61": 2.399, "Zn52": 2.851}, "iao_charge": 0.25}, {"atom": "Ga9", "bonds_angstrom": {"O258": 1.789, "O247": 1.789, "O77": 1.846, "O237": 1.886}, "bond_angles_degrees": [96.2, 102.0, 110.1, 111.0, 117.8, 119.9], "iao_charge": 1.06, "iao_charge_in_the_clean_stack": 1.06}, {"atom": "O104", "bonds_angstrom": {"Al186": 1.84, "Zn38": 1.955, "Al146": 1.974, "Zn24": 2.063}, "bond_angles_degrees": [93.6, 97.2, 98.7, 104.3, 105.2, 148.2], "iao_charge": -1.06, "iao_charge_in_the_clean_stack": -1.06}, {"atom": "Zn24", "bonds_angstrom": {"O203": 1.899, "O247": 1.964, "O104": 2.063, "O273": 2.093, "O237": 2.249}, "iao_charge": 1.55, "iao_charge_in_the_clean_stack": 1.56}, {"atom": "O255", "bonds_angstrom": {"Al146": 1.9, "Al144": 1.988, "Ga274": 1.996, "Zn34": 2.008}, "bond_angles_degrees": [87.9, 90.9, 97.2, 102.5, 105.9, 159.1], "iao_charge": -0.95, "iao_charge_in_the_clean_stack": -1.07}, {"atom": "Zn61", "bonds_angstrom": {"O122": 1.905, "O239": 2.012, "Ga274": 2.399}, "bond_angles_degrees": [97.3, 126.0, 135.5], "iao_charge": 1.41, "iao_charge_in_the_clean_stack": 1.51}, {"atom": "O245", "bonds_angstrom": {"Al163": 1.772, "Ga274": 1.894, "Al146": 1.907}, "bond_angles_degrees": [93.9, 109.2, 143.2], "iao_charge": -0.86, "iao_charge_in_the_clean_stack": -1.02}, {"atom": "O101", "bonds_angstrom": {"Al186": 1.87, "Al192": 1.902, "Al146": 2.001, "Al144": 2.208}, "bond_angles_degrees": [87.9, 90.0, 90.5, 92.1, 95.3, 176.8], "iao_charge": -0.89, "iao_charge_in_the_clean_stack": -0.89}], "new_bonds_angstrom": {"Zn52–Ga274": 2.85, "Zn61–Ga274": 2.4, "O87–Al192": 1.99, "O101–Al186": 1.87, "O104–Al146": 1.97, "Al179–O230": 1.99, "O228–Ga274": 1.94, "O245–Ga274": 1.89, "O255–Ga274": 2.0}, "broken_bonds_angstrom": {"Ga9–O104": 3.07, "Zn24–O255": 2.65, "Zn61–O245": 3.04, "O101–Al149": 2.77, "Al181–O230": 3.04}, "largest_move_of_a_host_atom_angstrom": {"within 5 Å": 0.88, "beyond": 0.86}, "localised_orbitals": [{"eV": 1.18, "spin": "both", "filling": 1.0, "share_on_the_near_atoms": 0.85, "largest_shares": {"Ga274": 0.28, "O123": 0.17, "Zn61": 0.12, "O245": 0.08}}], "included_correction_for_periodic_images_eV": 0.08, "near_atoms_angstrom": {"Ga274": [0.0, 0.0, 0.0], "O245": [-1.62, 0.98, -0.12], "O228": [0.15, -0.55, 1.85], "O255": [-1.14, -1.64, 0.02], "Zn61": [1.05, 1.61, -1.43], "O123": [0.74, -0.35, -2.6], "Al146": [-2.71, -0.58, -0.2], "Zn52": [2.18, -1.08, -1.48], "Al163": [-1.42, 2.53, 0.7], "Al144": [-1.1, -1.95, 1.98], "Al168": [1.78, -1.61, 1.81], "O215": [2.02, -2.36, 0.12], "Zn34": [0.12, -3.19, -0.17], "O257": [-1.08, 2.01, 2.36], "O70": [2.64, 0.04, 1.96], "O239": [2.47, 2.22, -0.13], "Al149": [-0.67, 0.23, 3.32], "O101": [-2.84, -0.6, 1.8], "O122": [0.62, 2.45, -3.08], "O273": [-2.37, -3.16, 1.89], "O104": [-3.93, -2.11, 0.05], "Zn24": [-2.72, -3.77, -0.08], "Al192": [-4.38, 0.52, 1.72], "O203": [-1.07, -4.71, -0.04], "Al186": [-3.93, -2.11, 1.89], "Zn38": [5.39, -1.23, -0.46], "O237": [-3.54, -3.85, -2.17], "O77": [4.37, -3.7, -1.24], "O247": [-4.21, -5.0, 0.22], "Ga9": [-5.04, -4.63, -1.32], "O258": [5.47, 4.86, -2.14]}}, "change of HSE06's formation energy in a cell of twice the area, eV": -0.15, "higher_forms_without_the_electronic_search": {"HSE06": [{"eV_higher": 0.14, "net_spin_moment_mu_B": 0, "new_bonds_angstrom": {"Ga4–O114": 2.24, "Zn28–O91": 2.14, "Zn52–Ga274": 2.43, "Zn61–O81": 2.19, "Zn61–O219": 2.03, "Zn62–O258": 2.13, "O87–Al192": 1.99, "O101–Al186": 1.88, "O104–Al146": 2.02, "O123–Ga274": 2.02, "Al179–O230": 2.0, "O245–Ga274": 1.88, "O255–Ga274": 2.12}, "broken_bonds_angstrom": {"Ga9–O104": 3.09, "Zn24–O255": 2.58, "Zn28–O219": 2.91, "Zn52–O123": 2.34, "Zn61–O123": 2.99, "Zn61–O245": 4.11, "Zn64–O219": 2.6, "O101–Al149": 2.75, "Al181–O230": 3.01}}], "r²SCAN": [{"eV_higher": 0.09, "net_spin_moment_mu_B": 0, "new_bonds_angstrom": {"Zn28–O91": 2.15, "Zn52–Ga274": 2.5, "Zn61–O81": 2.16, "Zn61–O219": 2.02, "Zn62–O258": 2.12, "O87–Al192": 1.99, "O101–Al186": 1.89, "O104–Al146": 2.02, "O123–Ga274": 2.06, "Al179–O230": 2.01, "O228–Ga274": 2.21, "O245–Ga274": 1.87, "O255–Ga274": 2.08}, "broken_bonds_angstrom": {"Ga9–O104": 3.05, "Zn24–O255": 2.57, "Zn28–O219": 2.85, "Zn61–O123": 2.96, "Zn61–O245": 4.18, "Zn64–O219": 2.6, "O101–Al149": 2.76, "Al181–O230": 3.0}}, {"eV_higher": 0.19, "net_spin_moment_mu_B": 0, "new_bonds_angstrom": {"Zn52–Ga274": 2.8, "Zn61–Ga274": 2.4, "O87–Al192": 2.06, "O101–Al186": 1.96, "O104–Al146": 2.01, "O228–Ga274": 1.93, "O245–Ga274": 1.89, "O255–Ga274": 2.05}, "broken_bonds_angstrom": {"Ga9–O104": 3.05, "Zn24–O255": 2.54, "Zn61–O245": 3.03, "O101–Al149": 2.78}}, {"eV_higher": 0.31, "net_spin_moment_mu_B": 0, "new_bonds_angstrom": {"Ga4–O114": 2.28, "Zn38–O77": 2.08, "Zn52–Ga274": 2.5, "Zn61–Ga274": 2.5, "O87–Al192": 2.02, "O101–Al186": 1.89, "O104–Al146": 1.87, "Al179–O230": 2.02, "O228–Ga274": 1.93, "O245–Ga274": 1.87, "O255–Ga274": 1.99}, "broken_bonds_angstrom": {"Ga3–O77": 2.58, "Ga9–O104": 2.93, "Zn24–O255": 2.53, "Zn38–O269": 3.0, "O101–Al149": 2.81, "Al146–O245": 2.73, "Al181–O230": 2.98}}, {"eV_higher": 0.72, "net_spin_moment_mu_B": 0, "new_bonds_angstrom": {"Ga4–O114": 2.17, "Zn38–O77": 2.23, "Zn52–Ga274": 2.67, "Zn61–Ga274": 2.37, "O70–Ga274": 1.9, "O142–Al166": 1.95, "O228–Ga274": 1.98, "O239–Ga274": 2.13}, "broken_bonds_angstrom": {"Ga9–O104": 2.82, "Zn38–O269": 3.03, "Zn61–O239": 2.93}}]}}], "charges_tried_and_not_held": {"r²SCAN": {"0": "an electron lay in the stack's own empty states, wholly or in part"}}, "agreement_of_the_functionals": {"formation_energies_of_one_sign": "3 of 3"}, "run_times": ["r²SCAN relaxation in our DFT code, 14 runs (273 to 274 atoms): 41 to 1,051 s each on 16 vCPUs (AMD EPYC, AMD EPYC 9755, Intel Xeon).", "search of the defect's forms with the learned potential PET-MAD, 2 runs (274 atoms): 824 to 1,223 s each on 16 vCPUs (AMD EPYC).", "r²SCAN single point with a search for lower states in our DFT code, 4 runs (273 to 274 atoms): 132 to 420 s each on 16 vCPUs (AMD EPYC, Intel Xeon).", "r²SCAN rough single points on the proposed forms in our DFT code, 8 runs (274 atoms): 119 to 360 s each on 16 vCPUs (AMD EPYC, Intel Xeon).", "relaxations with a learned potential, and not DFT, 6 runs (274 atoms): 10 to 16 s each on one shared H100.", "r²SCAN relaxation in our DFT code, 8 runs (273 to 274 atoms): 12 to 24 s each on one H100.", "HSE06 relaxation in our DFT code (273 atoms): 400 s on 16 vCPUs (AMD EPYC).", "HSE06 single point with a search for lower states in our DFT code (273 atoms): 607 s on 32 vCPUs (AMD EPYC).", "HSE06 relaxation in our DFT code, 8 runs (274 to 547 atoms): 18 to 97 s each on one H100.", "HSE06 single point with a search for lower states in our DFT code, 5 runs (274 atoms): 42 to 49 s each on one H100.", "HISS single point with a search for lower states in our DFT code, 3 runs (274 atoms): 53 to 59 s each on one H100.", "HISS single point with a search for lower states in our DFT code (273 atoms): 625 s on 32 vCPUs (AMD EPYC).", "TASK single point with a search for lower states in our DFT code, 3 runs (274 atoms): 13 to 17 s each on one H100.", "TASK single point with a search for lower states in our DFT code (273 atoms): 135 s on 16 vCPUs (AMD EPYC).", "HSE06 relaxation in our DFT code (546 atoms): 30 s on one H200."]}